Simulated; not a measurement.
{"formula": "LaRhSn", "space_group": "Pnma", "property": "optical response and colour of a metal", "method": {"name": "r²SCAN", "program": "dft", "known_error": "In our tests on 21 metals, its reflectance near 633 nm missed the measured one by 4 percentage points in the median, but by 19 to 28 in copper, TiN and AuAl₂, and in an earlier test by 38 in VN."}, "notes": ["The spectrum is that of independent particles, without local fields or spin–orbit coupling. The free electrons' damping isn't calculated, but taken as 0.1 eV. The transitions between bands are smeared by 0.1 eV, and their lifetimes, which would smooth peaks and dips, are left out.", "A reflectance is a flat surface's at normal incidence, and the colour is that of its mirror reflection in daylight. They and ε are means over polarisations. The film is free-standing and has that mean ε, and the sunlight is AM1.5G. The sphere is far smaller than the wavelength, and a value for a range is a mean over photon energy. The dip is the lowest clear local minimum from 390 to 750 nm, and its place is only rough.", "r²SCAN misplaces the f levels of La, so the transitions from or to them are unreliable.", "The lowest plasmon is taken as the first energy at which ε₁ rises through zero with an ε₂ under 2, or under 5 if that zero is sharp. The strongest peak of energy loss can lie far higher. Over 8 eV ε₁ often grazes zero, so the plasmon can be many eV wide, and another zero could have counted. Its energy hasn't been tested against measurement."], "structure": {"cell": {"a": 7.364, "b": 4.796, "c": 7.898}, "sites": [["La", "4c", 0.0432, 0.25, 0.1764], ["Rh", "4c", 0.2722, 0.25, 0.9055], ["Sn", "4c", 0.1484, 0.25, 0.5767]], "relaxed_in": "r²SCAN", "starting_structure": "a calculated one from the Alexandria database"}, "values": {"unscreened_plasma_energy_of_free_electrons_eV": 2.65, "least_unscreened_plasma_energy_over_polarisations_eV": 2.37, "polarisation_of_plasmon_and_onset": "along b", "lowest_plasmon_eV": 13.06, "interband_onset_eV": null, "reflectance_percent": {"450 nm": 50, "550 nm": 44, "633 nm": 46, "650 nm": 47}, "permittivity_at_633_nm": {"ε1": 2.6, "ε2": 15}, "dip_in_reflectance": {"wavelength_nm": 580, "reflectance_percent": 43}, "interband_ε2": {"0.5 eV": 39, "0.75 eV": 41, "1 eV": 38, "1.25 eV": 33, "1.5 eV": 23, "2 eV": 14, "3 eV": 14, "5 eV": 9.5}, "colour_CIELAB": {"L*": 73, "a*": 1, "b*": -4, "C*": 5}, "sunlight_absorbed_by_an_opaque_piece_percent": 47, "daylight_through_a_10_nm_film_percent": 29, "width_of_hyperbolic_range_eV": 0.0, "absorption_of_a_small_sphere_in_water_um2_per_um3": {"400 to 700 nm": 14, "700 to 1350 nm": 5.6}, "mean_interband_ε2_from_800_to_2500_nm": 35}, "ground_state": {"method": "r²SCAN", "program": "dft", "energy_above_hull_meV_per_atom": 0, "magnetic_order": "none"}, "notes_on_the_results": {"notes": ["The free electrons' plasma energy is 2.65 eV (2.4 along a, 3.1 along b and 2.4 along c). The plasmon is given for light polarised along b, where the crystal conducts best. That polarisation's ε₁ first rises through zero at 0.55 eV, but with an ε₂ of 50 that is too damped to count as a plasmon. The lowest zero that is sharp, or has little loss, is the plasmon at 13.06 eV.", "Up to 8 eV, the mean ε₂ of the transitions between bands has local peaks of 41 at 0.7 eV and 18 at 2.6 eV. For light polarised along b, the ε₂ of the transitions between bands is already over 1 at 0.3 eV, the lowest energy that is looked at, so no onset is given. A clear window, in which it stays under 1 just above the plasmon, is looked for only where the plasmon lies under 5 eV.", "At 633 nm, depending on the polarisation, it reflects 47% along a, 45% along b and 46% along c, a contrast of 2 points.", "The absorption of a small sphere of it in water has no strong, clear peak between 0.5 and 5 eV, but rises to 54 μm² per μm³ by 5 eV. The sphere's plasmon needs ε₁ near −3.5 and a small ε₂.", "From 3.40 eV to 4.98 eV, ε₁ is negative for one polarisation and positive for another, and that is the widest of several such stretches. But to count as hyperbolic it has to be larger in size than ε₂ in both, and no such range is 0.05 eV wide. Within that stretch it comes nearest at 4.61 eV, where ε is −1.6 + 12i along a, 1.4 + 9.4i along b and −2.0 + 13i along c."]}, "run_times": {"this_property": ["r²SCAN single point with independent-particle optics (12 atoms, 224 k-points, 112-point k-mesh for the optics, 232 bands, k·p interpolation between the k-points): 3.2 min on 4 vCPUs (AMD EPYC)."]}}